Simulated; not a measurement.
{"formula": "Rb4PbBr6", "space_group": "R-3c", "property": "Bader charges", "method": {"name": "r²SCAN+rVV10, with Bader's analysis of the density", "program": "our DFT code", "known_error": "In our tests on over 100 crystals, our DFT code's and VASP's mean charges of an element differed by 0.01 e in the median, and by about 0.3 e at most, in perchlorates, where our DFT code's match a calculation with all the electrons."}, "notes": ["A Bader charge is not an oxidation state: in a salt it's usually smaller, and in an alloy it also counts how the atoms share the space.", "Our own script averages the atoms' charges, and gives any maximum of the density on a bond between two like atoms of a non-metal or metalloid to those atoms.", "The values leave out spin–orbit coupling.", "The remaining notes are on the crystal's structure and ground state.", "Without spin–orbit coupling, the gap in r²SCAN+rVV10 of a halide of Tl or Pb is typically about 10% too narrow.", "With spin–orbit coupling a gap in r²SCAN+rVV10 is usually too narrow, so it needn't be nearer the real one than the gap without."], "structure": {"cell": {"a": 13.19, "c": 16.374}, "sites": [["Rb", "6a", 0, 0, 0.25], ["Rb", "18e", 0.3823, 0, 0.25], ["Pb", "6b", 0, 0, 0], ["Br", "36f", 0.0338, 0.2004, 0.3931]], "relaxed_in": "r²SCAN+rVV10", "starting_structure": "a measured one from the Crystallography Open Database"}, "values": {"mean_charges_e": {"Rb": 0.85, "Pb": 1.14, "Br": -0.76}, "mean_basin_volumes_Å3": {"Rb": 29.0, "Pb": 24.3, "Br": 42.9}}, "ground_state": {"method": "r²SCAN+rVV10", "program": "our DFT code", "energy_above_hull_meV_per_atom": 0, "magnetic_order": "none"}, "notes_on_the_results": {"notes": ["The basins leave out 3% of the cell, where the density is under 0.001 electrons per bohr³."]}, "run_times": {"this_property": ["Our DFT code, r²SCAN+rVV10 single point with Bader charges (22 atoms, 54 k-points): 16 s on 16 vCPUs (AMD EPYC)."]}}